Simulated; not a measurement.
{"formula": "CeSn3", "space_group": "Pm-3m", "property": "the elastic constants, and the bulk, shear and Young's moduli", "method": {"name": "small strains, starting from the crystal as relaxed in PBEsol", "program": "our DFT code", "run_in": "PBEsol", "as_run": ["Our DFT code strained the relaxed crystal, in PBEsol."], "in_general": "The cell is strained slightly along each independent direction, its atoms are relaxed, and the elastic constants are read from the stresses, in the ground state's own method and magnetic order. The moduli are Hill's means for a dense polycrystal at 0 K. They say how a perfect crystal gives at first, and nothing of when it yields or breaks. Our DFT code, VASP or ABINIT gives the forces and stresses, and our own scripts fit the constants to them. Outside our DFT code they also relax the atoms, and they correct VASP's stress for its cutoff."}, "notes": ["Our DFT code strained the relaxed crystal, in PBEsol."], "structure": {"cell": {"a": 4.642}, "sites": [["Ce", "1a", 0, 0, 0], ["Sn", "3c", 0, 0.5, 0.5]], "relaxed_in": "PBEsol", "starting_structure": "a measured one from the Crystallography Open Database"}, "values": {"bulk_modulus_in_GPa": 69, "shear_modulus_in_GPa": 37, "Young's_modulus_in_GPa": 95}, "notes_on_the_results": {"notes": ["Elastic constants in GPa (atoms relaxed under strains of about 2%): C₁₁ = 105, C₁₂ = 50.8, C₄₄ = 46.4.", "A polycrystal, by Hill's mean: bulk modulus 68.9 GPa, shear modulus 37.4 GPa, Young's modulus 94.9 GPa, Poisson's ratio 0.27."]}, "run_times": {"this_calculation": ["Our DFT code, PBEsol relaxation in a fixed cell for the elastic constants, 3 runs (8 atoms, 11×11×11 k-mesh, spin-polarised, 1 step): 26 s to 1.7 min each on 16 vCPUs (Intel Xeon), summing to 3.4 min."]}}